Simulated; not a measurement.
{"formula": "Na3Ba3Bi2As", "space_group": "P-62m", "property": "refractive index and optical absorption", "method": {"name": "r²SCAN+rVV10 by independent particles, moved to HSE06's gap, without excitons, local fields, phonons or spin–orbit coupling", "program": "dft", "known_error": "In our tests on 54 crystals with direct gaps over 1.2 eV, it missed the refractive index measured below the gap by 3% on average, while Abbe numbers were about a quarter too high, and absorption near the edge was often only half the measured."}, "notes": ["If p, d or f levels of Bi form a band edge, spin–orbit coupling mixes them, which can brighten a weak or forbidden transition, though not one that parity forbids, and can shrink the spread between polarisations.", "The onsets share the error of HSE06's gap. In our tests on 56 compounds of Tl, Pb or Bi, HSE06 without spin–orbit coupling missed the measured gap by 0.5 eV on average, and was usually too wide.", "The remaining notes are on the crystal's structure and ground state.", "The ground state's two gaps alone don't show whether spin–orbit coupling has inverted the bands.", "Without spin–orbit coupling, the gap in r²SCAN+rVV10 of a compound of Pb, Bi or Po can be far wider than the real one, as it is in PbTe and Bi₂Te₃.", "With spin–orbit coupling a gap in r²SCAN+rVV10 is usually too narrow, unless the bands are inverted, so it needn't be nearer the real one than the gap without."], "caution": "Some of these results are doubtful; see the notes after them.", "structure": {"cell": {"a": 8.454, "c": 5.019}, "sites": [["Na", "3f", 0.2327, 0, 0], ["Ba", "3g", 0.6017, 0, 0.5], ["Bi", "2c", "1/3", "2/3", 0], ["As", "1b", 0, 0, 0.5]], "relaxed_in": "r²SCAN+rVV10", "starting_structure": "a calculated one from the Open Quantum Materials Database"}, "values": {"refractive_index_at_long_wavelengths": 3.03, "electronic_permittivity": 9.2, "refractive_index_at_589_nm": 3.8, "refractive_index_at_589_nm_by_polarisation": {"across c": 3.97, "along c": 3.46}, "birefringence_at_long_wavelengths": 0.034, "birefringence_at_589_nm": 0.504, "abbe_number": null, "onset_of_direct_absorption_at_1_per_μm_eV": 1.25, "onset_above_band_gap_eV": 0.36, "onset_of_direct_absorption_at_10_per_μm_eV": 1.76, "direct_absorption_at_589_nm_per_μm": 19, "efficiency_of_an_ideal_solar_cell_0.5_μm_thick_by_direct_absorption_percent": 20.9}, "ground_state": {"method": "r²SCAN+rVV10", "program": "dft", "energy_above_hull_meV_per_atom": 21, "magnetic_order": "none"}, "notes_on_the_results": {"notes": ["Every transition is moved up by 0.07 eV, which makes the least direct gap 0.89 eV, as in HSE06. That is also its band gap.", "The transition across r²SCAN+rVV10's least direct gap, at Γ, is weak: its Kane energy 2|p|²/m is 0.15 eV, as a mean over polarisations (0.00 across c and 0.46 along c). The first transition at that point whose mean Kane energy is 1 eV or more lies 0.32 eV higher.", "Direct absorption that is under 1 per μm, but can still matter in a thick piece, begins at the least direct gap of 0.89 eV.", "Some polarisation reaches 1 per μm at 1.21 eV, and at 1.42 eV all of them do, a spread of 0.21 eV. By axis, it is first reached at 1.42 eV across c and 1.21 eV along c.", "Up to 8 eV, the mean ε₂, smoothed by 0.1 eV, has a peak of 14 at 2.9 eV.", "Light of 589 nm lies above the direct gap, so the index there is the real part of a complex one, which we haven't tested and which can change fast with the wavelength. The mean index rises by 0.0659 from 656 to 486 nm, for an Abbe number of 42.5, which doesn't count, since the crystal absorbs at or near those wavelengths.", "Sunlight (AM1.5G) offers 52.1 mA/cm² above the band gap of 0.89 eV, of which a film 500 nm thick on a mirror, with no reflection at its front, absorbs 38.2. With only the radiative loss of a perfect absorber with that gap, a film's efficiency would be 20.9%.", "Spin–orbit coupling, which is left out, narrows the least direct gap by 0.30 eV, and may move the onsets by as much. A solar cell's efficiency could be far from this one.", "Spin–orbit coupling may invert these bands, which would make this spectrum's edge false."]}, "run_times": {"this_property": ["HSE06 single point with band energies (9 atoms, 96 k-points, bands at 2 k-points): 69 s on 16 vCPUs (Intel Xeon).", "r²SCAN+rVV10 single point with independent-particle optics (9 atoms, 175 k-points, 120 bands, k·p interpolation between the k-points): 2.0 min on 4 vCPUs (Intel Xeon).", "r²SCAN+rVV10 single point with independent-particle optics (9 atoms, 175 k-points, 1 k-point for the optics, 31 empty bands): 39 s on 4 vCPUs (Intel Xeon).", "Together these used 29 vCPU-minutes."]}}